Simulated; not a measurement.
{"formula": "K3Ac2BiO6", "space_group": "C2/m", "property": "orbital make-up of the electronic states", "method": {"name": "r²SCAN, with Löwdin's projections of the states", "program": "our DFT code", "known_error": "In our tests on 61 crystals, our DFT code and VASP agreed within 0.05 eV on a centre and 1 point on a share nine times in ten, but another choice of orbitals often changes a share by 10 to 60% of itself, and typically moves a centre by 0.1 eV, or by 0.3 for an early metal's d and 0.7 for a metal's p."}, "notes": ["Our DFT code projects the states on free atoms' orbitals, made orthogonal by Löwdin's method, and our own script averages over energy, so counts and shares are approximate.", "A shell's centre is the mean energy of the middle 80% of its filled states, over all its element's atoms, and its marks are the means around their 10% and 90% points. Its count includes its share of the bonds, so a formally empty shell has one too.", "What a shell has below the lowest energy that is counted, as in the 2s bands of N, O and F, is left out, so its count can be short.", "Energies are from the valence-band top, and states are counted down to −12 eV, or −17 for K 3p and Bi 6s. A shell may have gaps between its marks, so its centre is a mean and needn't be a level. Weight in a distant band can pull a mark far out, and the centre too.", "The shares of the highest filled and the lowest empty state are means over any states that are degenerate with them. Those within 0.3 eV can differ, since a flatter band nearby can outweigh that state.", "The rest of the states lies in shells that aren't named, such as most elements' outer s, or in no orbital, as between the atoms. Most metals' empty p shells aren't projected on, so their neighbours' counts and shares take in part of that weight.", "The d shell of Ac is wide enough to take in part of the neighbours' states, so its weight in the filled states can be too high.", "The f shell of Ac is empty in the free atom, so its count is mixed in from other states, and its weight in the filled states depends much on the projection.", "r²SCAN puts the empty f levels of Ac too low, so their share of the lowest empty states can be too high.", "These states are calculated without spin–orbit coupling, which would split Bi 6p.", "The remaining notes are on the crystal's structure and ground state.", "With spin–orbit coupling a gap in r²SCAN is usually too narrow, so it needn't be nearer the real one than the gap without."], "values": {"filled_shells": {"K 3p": {"electrons_per_atom": 5.9, "centre_eV": -12.92, "lower_mark_eV": -13.1, "upper_mark_eV": -12.7}, "Bi 6s": {"electrons_per_atom": 1.8, "centre_eV": -8.11, "lower_mark_eV": -9.2, "upper_mark_eV": -0.1}, "Bi 6p": {"electrons_per_atom": 1.4, "centre_eV": -3.02, "lower_mark_eV": -3.3, "upper_mark_eV": -2.3}, "Ac 6d": {"electrons_per_atom": 1.1, "centre_eV": -2.02, "lower_mark_eV": -4.0, "upper_mark_eV": -0.7}, "Ac 5f": {"electrons_per_atom": 0.5, "centre_eV": -1.53, "lower_mark_eV": -5.4, "upper_mark_eV": -0.5}, "O 2p": {"electrons_per_atom": 4.9, "centre_eV": -1.48, "lower_mark_eV": -2.9, "upper_mark_eV": -0.6}}, "shares_within_0.3_eV_of_the_valence_band_top_percent": {"O 2p": 70, "Bi 6s": 16, "Ac 6d": 6, "Ac 5f": 3, "the rest": 4}, "shares_within_0.3_eV_of_the_conduction_band_bottom_percent": {"Bi 6p": 43, "O 2p": 20, "Ac 6d": 11, "Ac 5f": 2, "the rest": 25}, "shares_of_the_highest_filled_state_percent": {"O 2p": 71, "Bi 6s": 16, "Ac 6d": 4, "Ac 5f": 3, "the rest": 6}, "shares_of_the_lowest_empty_state_percent": {"Bi 6p": 43, "O 2p": 24, "Ac 5f": 3, "Ac 6d": 2, "the rest": 27}}, "structure": {"cell": {"a": 6.506, "b": 11.276, "c": 6.623, "beta": 108.91}, "sites": [["K", "2a", 0, 0, 0], ["K", "4g", 0, 0.3417, 0], ["Bi", "2d", 0, 0.5, 0.5], ["Ac", "4h", 0, 0.1672, 0.5], ["O", "4i", 0.241, 0, 0.6991], ["O", "8j", 0.2284, 0.338, 0.7004]], "relaxed_in": "r²SCAN", "starting_structure": "a calculated one from the Alexandria database"}, "ground_state": {"method": "r²SCAN", "program": "our DFT code", "energy_above_hull_meV_per_atom": 63, "magnetic_order": "none"}, "notes_on_the_results": {"notes": ["The highest energy at which K 3p holds most of the states is −12.74 eV, with no empty range between that and the next filled states.", "The remaining notes are on the crystal's structure and ground state.", "Without spin–orbit coupling, a wide gap in r²SCAN of an oxide of Bi is typically within about 10% of the measured edge of absorption."]}, "run_times": {"this_property": ["Our DFT code, r²SCAN single point with density of states (12 atoms, 100 k-points, 900-point k-mesh for the density of states): 66 s on 16 vCPUs (Intel Xeon)."]}}